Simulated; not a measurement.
{"formula": "SrLaNiO4", "space_group": "I4mm", "property": "relaxed structure and formation energy", "method": {"name": "r²SCAN+U (U = 2.4 eV on Ni)", "program": "dft", "known_error": "On oxides and halides with a U in our tests, it missed measured formation enthalpies by 0.03 eV per atom and volumes by 1% on average. Its competing phases and elements may have used any of our builds. Put on one zero, their energies agreed within 0.13 meV per atom in nine of ten, but about one magnetic run in fifty ended in another state."}, "notes": ["A learned potential took the relaxation's first steps, and DFT finished it. No distortion of lower symmetry was looked for, except any that an order of spins or orbitals brings, so the crystal may be unstable against one.", "The hull is built from a list of measured and predicted phases of these elements, in the same method. Most of those were relaxed by a learned potential and then loosely by DFT, which in a few left the potential's cell as it was.", "The energies of the metals with a U, and of O₂, F₂ and Cl₂, each have a shift that is fitted to measured formation enthalpies.", "The states at the Fermi level are averaged over about 0.1 eV.", "A label such as O1 counts that element's sites, in the structure's order.", "The formation energy is relative to fcc Sr (ferromagnetic in r²SCAN, unlike the real metal; the moments lower that metal by about 8 meV per Sr atom), double hcp La, Ni's fitted energy and O₂'s fitted energy.", "The relaxed crystal is itself among the listed phases, one from the Materials Project.", "r²SCAN+U can choose the wrong magnetic order, or give one to a crystal that really has none."], "caution": "Some of these results are doubtful; see the notes after them.", "values": {"formation_energy_eV_per_atom": -2.667, "energy_above_hull_meV_per_atom": 6, "band_gap_eV": 0.0, "states_at_fermi_level_per_eV_per_atom": 0.12, "unenhanced_sommerfeld_coefficient_mJ_per_K2_per_mol_of_atoms": 0.29, "density_g_per_cm3": 6.37, "volume_Å3_per_atom": 13.0, "magnetic_order": "ferromagnetic", "kind_of_order_is_decided_in_this_method": false, "net_moment_μB_per_formula_unit": 1.0, "dimensions_of_bonding": 3, "is_polar": true, "nearest_neighbours_Å": {"Ni–O": 1.92, "La–O": 2.37, "Sr–O": 2.46}, "neighbours": {"Sr": "9 O (1 at 2.46, 4 at 2.62 and 4 at 2.73 Å)", "La": "9 O (1 at 2.37, 4 at 2.54 and 4 at 2.72 Å)", "Ni": "6 O (4 at 1.92 and 2 at 2.05 Å) [NiO₆ octahedron, angles 87 to 93°]", "O1": "1 Ni at 2.05 Å, 1 La at 2.37 Å and 4 Sr at 2.73 Å", "O2": "1 Ni at 2.05 Å, 1 Sr at 2.46 Å and 4 La at 2.72 Å", "O3": "2 Ni at 1.92 Å (174° apart), 2 La at 2.54 Å and 2 Sr at 2.62 Å"}, "shortest_distances_of_other_pairs_Å": {"Sr–Ni": 3.19, "La–Ni": 3.24, "Sr–La": 3.46, "Sr–Sr": 3.83, "La–La": 3.83, "Ni–Ni": 3.83}, "lowest_mixture_of_other_formulas": [{"formula": "SrLa3Ni2O8", "space_group": "Amm2", "share_of_atoms": 0.5, "formation_energy_eV_per_atom": -2.872, "structure_is_from": "the Materials Project"}, {"formula": "Sr3LaNi2O8", "space_group": "Amm2", "share_of_atoms": 0.5, "formation_energy_eV_per_atom": -2.444, "structure_is_from": "the Materials Project"}], "energy_above_that_mixture_meV_per_atom": -9}, "structure": {"cell": {"a": 3.832, "c": 12.399}, "sites": [["Sr", "2a", 0, 0, 0], ["La", "2a", 0, 0, 0.2794], ["Ni", "2a", 0, 0, 0.6359], ["O", "2a", 0, 0, 0.4708], ["O", "2a", 0, 0, 0.8015], ["O", "4b", 0, 0.5, 0.1446]], "relaxed_in": "r²SCAN+U (U = 2.4 eV on Ni)", "before_relaxation": {"source": "a calculated one from the Materials Project", "space_group": "I4mm", "cell": {"a": 3.864, "c": 12.473}, "sites": [["Sr", "2a", 0, 0, 0], ["La", "2a", 0, 0, 0.2793], ["Ni", "2a", 0, 0, 0.6366], ["O", "2a", 0, 0, 0.4686], ["O", "2a", 0, 0, 0.8031], ["O", "4b", 0, 0.5, 0.1457]]}}, "notes_on_the_results": {"notes": ["Through its 9 O, Sr shares faces with 4 Sr, 1 La and 4 Ni, edges with 4 La, and corners with 4 Sr, 4 La and 1 Ni. Through its 9 O, La shares faces with 1 Sr, 4 La and 4 Ni, edges with 4 Sr, and corners with 4 Sr, 4 La and 1 Ni. Through its 6 O, Ni shares faces with 4 Sr and 4 La, and corners with 1 Sr, 1 La and 4 Ni (Ni–O–Ni 174°).", "The crystal lies 6 meV per atom above another structure of this formula, one from our own calculations in space group Cmmm. That structure has a formation energy of −2.673 eV per atom and 13.0 Å³ per atom, and is listed with 14 atoms in its primitive cell. On its own mesh of k-points, that structure's gap is 0.2 eV in r²SCAN+U (a full calculation may find another magnetic order, and a gap that differs by about 1 eV).", "The magnetic order is undecided, since the lowest states are too close to rank with confidence.", "The Ni ions lie on a symmetry axis and, by a rough count from the net moment, may have their d level partly filled, and no run started from a Jahn–Teller distortion that alternates from ion to ion. So r²SCAN+U could have missed a gap that needs such a distortion, or an order of the orbitals or charges.", "Occupations of the d shells' natural orbitals, out of 1 for each spin, with U = 2.4 eV on Ni: Ni, majority 1.00 × 3, 0.88, 0.83 and minority 1.00 × 3, 0.25, 0.24.", "The electrons with a U may settle in several states, and this is the lowest that a search found in this cell.", "Its electrons could fill whole bands, but these overlap the next by at least 1.41 eV.", "The crystal comes out as a metal with its U, which suits insulators: a U favours moments, and an order of charges or orbitals that would open a gap can be missed."]}, "run_times": {"relaxation_and_ground_state": ["r²SCAN+U single point, 25 runs: from 4 s (7 atoms, 243 k-points, light settings) to 35 s (7 atoms, 100 k-points, spin-polarised) on 4 vCPUs (AMD EPYC), summing to 4.7 min.", "r²SCAN+U single point, 4 runs (spin-polarised): from 10 s (14 atoms, 144 k-points, light settings) to 2.4 min (28 atoms, 324 k-points) on 16 vCPUs, summing to 3.3 min.", "r²SCAN+U search for the lowest filling of the orbitals, 3 runs (7 atoms, 32 k-points, spin-polarised, light settings): 7 to 17 s each on 4 vCPUs (AMD EPYC), summing to 33 s.", "r²SCAN+U relaxation, 4 runs (spin-polarised): from 14 s (7 atoms, 400 k-points, 6 steps) to 1.9 min (28 atoms, 120 k-points, 11 steps) on 16 vCPUs (AMD EPYC), summing to 2.9 min.", "r²SCAN+U single point (7 atoms, 100 k-points, spin-polarised): 17 s on 4 vCPUs (AMD EPYC).", "r²SCAN+U single point with band energies (7 atoms, 972 k-points, bands at 210 k-points, spin-polarised): 21 s on 16 vCPUs (AMD EPYC).", "r²SCAN+U single point with band energies (7 atoms, 972 k-points, bands at 13 k-points, spin-polarised): 32 s on 4 vCPUs (AMD EPYC).", "Together these used 2.1 vCPU-hours."]}}